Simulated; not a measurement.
{"formula": "BaBiNbO6", "space_group": "P-31c", "property": "spin–orbit splittings at the band edges", "method": {"name": "r²SCAN with spin–orbit coupling", "program": "dft", "known_error": "In our tests on 11 semiconductors with no atom heavier than tellurium, r²SCAN's split-off energies were typically 5% under the measured ones (in Carrier and Wei, arXiv:cond-mat/0403409), while its gaps are usually too narrow, and its spin splittings have had only one test against measurement (Sakano et al., arXiv:1205.3005)."}, "notes": ["The bands, and so the gap, were made self-consistent with spin–orbit coupling, with no atom moved.", "The crystal has an inversion, which with time reversal keeps every level twofold, so no band's spins are split.", "The remaining notes are on the crystal's structure and ground state.", "The gap in r²SCAN is typically 20 to 30% too narrow, by our tests."], "values": {"r²SCAN_gap_without_the_coupling_eV": 1.96, "r²SCAN_gap_with_the_coupling_eV": 1.98, "valence_top_at": "H", "conduction_bottom_at": "Γ", "valence_spin_splitting_meV": 0, "valence_spin_splitting_coefficient_α_eV_Å": 0, "conduction_spin_splitting_meV": 0, "conduction_spin_splitting_coefficient_α_eV_Å": 0}, "structure": {"cell": {"a": 5.521, "c": 11.337}, "sites": [["Ba", "2b", 0, 0, 0], ["Bi", "2c", "1/3", "2/3", 0.25], ["Nb", "2d", "2/3", "1/3", 0.25], ["O", "12i", 0.0138, 0.3982, 0.6489]], "relaxed_in": "r²SCAN", "starting_structure": "a calculated one from the Alexandria database"}, "ground_state": {"method": "r²SCAN", "program": "dft", "energy_above_hull_meV_per_atom": 62, "magnetic_order": "none"}, "notes_on_the_results": {"notes": ["Without the coupling, neither edge is a threefold level that lies clear of the other bands, so no split-off energy is given."]}, "run_times": {"this_property": ["r²SCAN+SOC single point with band energies (18 atoms, 32 k-points, with a search for the band edges over many further k-points): 11 s on 16 vCPUs (AMD EPYC)."]}}